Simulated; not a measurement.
{"formula": "PuOsGeH2", "space_group": "Cmcm", "property": "relaxed structure and formation energy", "method": {"name": "r²SCAN", "program": "dft", "known_error": "On compounds of Pa to Cm in our tests, with or without rVV10, it missed over 50 measured formation enthalpies by 0.07 to 0.08 eV per atom and 147 volumes by 2.2% on average."}, "notes": ["A learned potential took the relaxation's first steps, and DFT finished it. No distortion of lower symmetry was looked for, except any that an order of spins or orbitals brings, so the crystal may be unstable against one.", "The values with spin–orbit coupling rest on a further run, with no atom moved and the spins started along c. All the others leave it out. With Pa to Cm we haven't tested the coupling's effect on the formation energy against measurement, and it can differ much between functionals and between programs.", "The hull is built from a list of measured and predicted phases of these elements, in the same method. Most of those were relaxed by a learned potential and then loosely by DFT, which in a few left the potential's cell as it was.", "In our tests the cohesive energies of 22 transition metals missed by 0.4 eV per atom on average, and a compound carries its elements' errors in proportion.", "In our tests the cohesive energies of Th to Cm missed by up to 1 eV per atom.", "The density takes Pu's mass number as 244.", "The states at the Fermi level are averaged over about 0.1 eV.", "The formation energy leaves out zero-point energy, which matters with so much hydrogen.", "Our list of phases has no other structure of this formula, so none was compared.", "A partly filled 5f shell has several states in r²SCAN, and a calculation can end in one that is up to 0.1 eV per atom above the lowest, with another gap and another ranking of the magnetic orders. In our tests, r²SCAN's volumes for metals with moments on plutonium ran from 6% too small to 10% too large.", "The moments on plutonium are the spins alone, without the orbital moment, which opposes the spin and is usually as large or larger. The real moments on plutonium, and their order, may be quite different, and in many such metals they vanish. With five 5f electrons plutonium's real moment is about 1 μB at most, and with six it is zero, so a larger spin here doesn't mean a larger real moment.", "Plutonium has no stable isotope, so this crystal is radioactive.", "r²SCAN can give a metal moments that are too large, or that the real one lacks, and can choose the wrong order."], "caution": "Some of these results are doubtful; see the notes after them.", "values": {"formation_energy_eV_per_atom": -0.458, "energy_above_hull_meV_per_atom": 4, "cohesive_energy_eV_per_atom": 4.44, "band_gap_eV": 0.0, "states_at_fermi_level_per_eV_per_atom": 0.27, "unenhanced_sommerfeld_coefficient_mJ_per_K2_per_mol_of_atoms": 0.64, "density_g_per_cm3": 13.63, "volume_Å3_per_atom": 12.4, "magnetic_order": "antiferromagnetic", "kind_of_order_is_decided_in_this_method": true, "net_moment_μB_per_formula_unit": 0.0, "formation_energy_with_spin_orbit_eV_per_atom": -0.447, "band_gap_with_spin_orbit_eV": 0.0, "states_at_fermi_level_with_spin_orbit_per_eV_per_atom": 0.37, "dimensions_of_bonding": 3, "is_polar": false, "nearest_neighbours_Å": {"Os–H": 1.73, "Pu–H": 2.32, "Os–Ge": 2.61}, "neighbours": {"Pu": "6 H (2 at 2.32 and 4 at 2.33 Å), 5 Ge (1 at 3.02, 2 at 3.04 and 2 at 3.23 Å) and 4 Os at 3.30 Å", "Os": "2 H at 1.73 Å (180° apart), 4 Ge at 2.61 Å, 2 Os at 2.93 Å and 4 Pu at 3.30 Å", "Ge": "4 Os at 2.61 Å and 5 Pu (1 at 3.02, 2 at 3.04 and 2 at 3.23 Å)", "H": "1 Os at 1.73 Å and 3 Pu (1 at 2.32 and 2 at 2.33 Å)"}, "shortest_distances_of_other_pairs_Å": {"Ge–Ge": 3.38, "Pu–Pu": 3.67}, "lowest_mixture_of_other_formulas": [{"formula": "PuGeH", "space_group": "Cmcm", "share_of_atoms": 0.45, "formation_energy_eV_per_atom": -0.711, "structure_is_from": "Alexandria"}, {"formula": "PuOsH5", "space_group": "Cmcm", "share_of_atoms": 0.35, "formation_energy_eV_per_atom": -0.393, "structure_is_by_analogy": true}, {"formula": "Os", "share_of_atoms": 0.117}, {"formula": "Os2Ge3", "space_group": "Pbcn", "share_of_atoms": 0.083, "formation_energy_eV_per_atom": -0.055, "structure_is_from": "the Materials Project"}], "energy_above_that_mixture_meV_per_atom": 4}, "structure": {"cell": {"a": 3.98, "b": 10.633, "c": 5.862}, "sites": [["Pu", "4c", 0, 0.2945, 0.25], ["Os", "4a", 0, 0, 0], ["Ge", "4c", 0, 0.5787, 0.25], ["H", "8f", 0, 0.1588, 0.5601]], "relaxed_in": "r²SCAN", "before_relaxation": {"source": "a calculated one from the Alexandria database", "space_group": "Cmcm", "cell": {"a": 4.007, "b": 10.489, "c": 5.848}, "sites": [["Pu", "4c", 0, 0.295, 0.25], ["Os", "4a", 0, 0, 0], ["Ge", "4c", 0, 0.5807, 0.25], ["H", "8f", 0, 0.1632, 0.5634]]}}, "notes_on_the_results": {"notes": ["Through its 6 H, Pu shares edges with 6 Pu. That count leaves out Os and Ge.", "The formation energy is relative to distorted δ-Pu (not its usual form, antiferromagnetic in r²SCAN, unlike the real metal), hcp Os, diamond Ge and H₂ molecules.", "In its magnetic order, a distortion shifts atoms by up to 0.03 Å, which is averaged out in the structure that is given.", "It has no gap, as the valence and conduction bands overlap, by at least 0.58 eV. DFT can miss strong correlation in the 5f bands of plutonium, so the real states at the Fermi level may be quite different.", "With spin–orbit coupling it has no gap, as the valence and conduction bands overlap by at least 0.41 eV. Without it there is none, as they overlap by at least 0.58 eV. The two overlaps come from different k-points, so a change in them needn't all be the coupling's."]}, "run_times": {"relaxation_and_ground_state": ["The learned potential PET-OMat, first guess at the structure, which DFT may not use (10 atoms): 11 s on 4 vCPUs (AMD EPYC).", "r²SCAN single point, 6 runs (10 atoms, spin-polarised): from 33 s (80 k-points) to 58 s (240 k-points, light settings) on 4 vCPUs (Intel Xeon), summing to 4.2 min.", "r²SCAN single point, 10 runs (spin-polarised): from 18 s (20 atoms, 144 k-points, light settings) to 77 s (20 atoms, 392 k-points) on 16 vCPUs (Intel Xeon), summing to 6.2 min.", "r²SCAN relaxation, 2 runs (spin-polarised): 85 s (10 atoms, 320 k-points, 8 steps) and 3.1 min (20 atoms, 160 k-points, 7 steps) on 16 vCPUs (Intel Xeon).", "r²SCAN single point with band energies, 3 runs (20 atoms, 392 k-points, spin-polarised): from 86 s (bands at 34 k-points) to 2.5 min (bands at 273 k-points) on 16 vCPUs (Intel Xeon), summing to 5.7 min.", "r²SCAN single point with density of states (20 atoms, 80 k-points, 640-point k-mesh for the density of states, spin-polarised): 1.9 min on 16 vCPUs (Intel Xeon).", "r²SCAN+SOC single point with density of states (20 atoms, 80 k-points, 640-point k-mesh for the density of states): 16 min on 16 vCPUs (Intel Xeon).", "r²SCAN+SOC single point with band energies (20 atoms, 80 k-points, bands at 15 k-points): 5.2 min on 16 vCPUs (Intel Xeon).", "Together these used 11 vCPU-hours."]}}